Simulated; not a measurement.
{"formula": "CeFe2Si2", "space_group": "I4/mmm", "property": "magnetic ordering temperature, exchange couplings and magnons", "method": {"name": "r²SCAN linear response, with a classical Monte Carlo", "program": "The DFT code and UppASD 6.0.2"}, "notes": ["These values belong to the calculated collinear order, which may well not be the real one, and another order would have others.", "The spins are turned slightly, with all the electrons free to relax, and the energy is mapped on E = −Σ J e·e over pairs of unit vectors, so a positive J favours parallel spins.", "The response is on a k-mesh of 1,125 points, with 62 empty bands and a smearing of 0.1 eV.", "The Curie–Weiss temperature is much rougher than an ordering temperature, and can have the wrong sign where couplings compete.", "The remaining notes are on the crystal's structure and ground state.", "r²SCAN leaves the 4f electron of trivalent Ce at the Fermi level, which can make an insulator a metal. A partly filled 4f shell has several states in r²SCAN, and a calculation can end in one that is up to 0.1 eV per atom above the lowest.", "r²SCAN can give a metal moments that are too large, or that the real one lacks, and can choose the wrong order."], "caution": "Some of these results are doubtful; see the notes after them.", "values": {"curie_temperature_K": null}, "structure": {"cell": {"a": 3.941, "c": 10.59}, "sites": [["Ce", "2a", 0, 0, 0], ["Fe", "4d", 0, 0.5, 0.25], ["Si", "4e", 0, 0, 0.3832]], "relaxed_in": "r²SCAN", "starting_structure": "a calculated one from the Materials Project"}, "ground_state": {"method": "r²SCAN", "program": "dft", "energy_above_hull_meV_per_atom": 0, "magnetic_order": "ferromagnetic"}, "notes_on_the_results": {"notes": ["Because of the f moments of Ce, none of the figures below is given as a value.", "In this calculation it is a metal. Its spins are Fe 2.97 μB, with what they induce around them. The moment on Ce (0.69 μB) counts as induced, and not as a spin. Spin–orbit coupling is left out, and the functional describes the f moments of Ce badly, so what follows may be far from the truth.", "The chief couplings in meV, each with the first atom's number of such neighbours: Fe–Fe +94.2 (4 at 2.79 Å), +5.3 (4 at 3.94 Å), −4.8 (8 at 5.98 Å), +6.7 (4 at 6.60 Å), +4.3 (4 at 6.60 Å).", "All of one atom's couplings add up to: Fe +397 meV. The model fades them out between 7 and 14 Å, and each sum is of the faded ones, though the chief couplings are given whole.", "In the model this order is stable against every small turn, so no spiral, canting or other order lies lower.", "In a classical Monte Carlo (UppASD) it orders at 768 K, against 1540 K in mean field. The Curie–Weiss temperature is +1540 K.", "Magnons, by UppASD's linear spin-wave theory without anisotropy: their band is 571 meV wide, and the stiffness D of ħω = Dq² is 290 meV Å², the geometric mean of three principal values that run from 110 to 480. That is an exchange stiffness A of 8.4 pJ/m. The higher magnons would be broadened by the electrons' spin flips."]}, "run_times": {"this_property": ["r²SCAN single point (5 atoms, 200 k-points, spin-polarised, light settings): 10 s on 4 vCPUs (AMD EPYC).", "r²SCAN single point with exchange couplings (5 atoms, 1,125 k-points, spin-polarised): 5.8 min on 16 vCPUs (AMD EPYC).", "UppASD, classical Heisenberg Monte Carlo temperature scan with the model's ground state and spin waves (2 spins and 292 couplings per cell, supercells of some thousands of spins): 28 s on 16 vCPUs (AMD EPYC).", "Together these used 1.7 vCPU-hours."]}}